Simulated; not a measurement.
{"formula": "ZrTi2Sn", "space_group": "Cmcm", "property": "magnetic moments under pressure", "method": {"name": "r²SCAN, from cells of slightly less and more volume with the shape and atoms relaxed, at 0 K", "program": "dft", "known_error": "In our tests of r²SCAN on three strongly magnetic metals, the net moment's fall with pressure was within 12% of the measured one in two of them, but three times too small in YFe₂, and in 29 crystals whose d ln m/d ln V was 1 or more, another meta-GGA found no magnetic order in half, and typically differed by a factor of two in the rest."}, "notes": ["The values leave out spin–orbit coupling."], "caution": "The crystal's structure or ground state is in some doubt; see the notes after the results.", "structure": {"cell": {"a": 3.995, "b": 20.075, "c": 4.014}, "sites": [["Zr", "4c", 0, 0.1964, 0.25], ["Ti", "4c", 0, 0.5505, 0.25], ["Ti", "4c", 0, 0.9494, 0.25], ["Sn", "4c", 0, 0.3436, 0.25]], "relaxed_in": "r²SCAN", "starting_structure": "a guess, made by putting other elements into another crystal's structure, and relaxing or resizing it with learned potentials"}, "values": {"log_moment_slope_with_log_volume": 5.22, "hydrostatic_bulk_modulus_GPa": 113}, "ground_state": {"method": "r²SCAN", "program": "dft", "energy_above_hull_meV_per_atom": 0, "magnetic_order": "antiferromagnetic", "kind_of_order_is_decided_in_this_method": false}, "notes_on_the_results": {"notes": ["With 2% less and more volume (steps of 0.02 in ln V), and the shape and atoms relaxed, in the same magnetic order, the pressure changes by +2.36 and −2.17 GPa, which is a bulk modulus of 113 GPa. Each 1% of volume changes a by 0.31%, b by 0.28% and c by 0.41%.", "The integral of the spin density's size, which is 0.17 μB per atom, changes by −10.38% when squeezed and by +10.51% when stretched, so d ln m/d ln V is 5.22.", "The remaining notes are on the crystal's structure and ground state.", "The magnetic order is undecided, since the lowest states are too close to rank with confidence. Only some starts reach its moments, and DFT often gives such a metal moments that the real one lacks, so this one's may not be real."]}, "run_times": {"this_property": ["r²SCAN relaxation in a fixed cell, 7 runs (16 atoms, 280 k-points, spin-polarised): from 46 s (2 steps) to 94 s (3 steps) on 16 vCPUs (AMD EPYC), summing to 8.2 min."]}}